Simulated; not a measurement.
{"material": "amorphous Si₈₂Al₁₈ oxynitride with 23% N", "nominal_atomic_percent": {"Al": 6.63, "N": 14.52, "O": 48.62, "Si": 30.22}, "how_its_cells_were_made": "The learned potential PET-MAD-S 1.6 cooled 6 melts of about 102 atoms (starting temperature 3900 to 4400 K) at 86 to 96 K/ps, with its pressure corrected to DFT's, to 45% of their starting temperature, and then to 300 K in a few ps. VASP, in r²SCAN+rVV10 without spin, then relaxed each glass's atoms and volume at 0 K. Springs kept the hot anions from pairing. So fast a quench leaves more disorder than a real glass has, and the composition may really crystallise or unmix.", "cells": 6, "density": {"method": "The volume that VASP's r²SCAN+rVV10 gave after the learned potential's quench.", "known_error": "It was 4% from the measured density (root mean square) in 45 oxide glasses and dense films.", "g_per_cm3": 2.54}, "thermal_conductivity": {"method": "Calculated by the harmonic theory of Allen and Feldman, in r²SCAN+rVV10 without spin, by our plane-wave PAW DFT code. That relaxed each cell's atoms again at its volume, to 0.003 eV/Å, and found its force constants by perturbation theory, at 500 eV and Γ. They were interpolated to 4×4×4 wavevectors, with the long-ranged forces of the Born charges. A mode's diffusivity sums its couplings to the others by the heat flux, and we gave that sum's delta function a Gaussian's standard deviation of 1.5 to 1.6 meV, which is four spacings of the lower half of the modes. The modes have Bose–Einstein statistics, and the structure is frozen at every temperature. Anharmonicity, the long free paths of sound waves, any electrons' heat and a film's interfaces are left out.", "known_error": "It usually reads low, and it failed its check on films. For about 55 bulk oxide glasses at room temperature, it gave a median 0.8 of the measured value, and 0.65 to 1.1 for eight in ten. About a quarter of those were measured as diffusivities, which we multiplied by our own heat capacities. For 19 oxide and nitride films the median was 0.8 too, but that range was 0.5 to 1.6, and it predicted the changes between one laboratory's films no better than assuming none. In–Zn and In–Ga–Zn oxides read 0.45 to 0.75, and no oxide of Hf or Zr could be checked. Other temperatures are nearly unchecked, and the cold values can be much lower still, as Si₃N₄'s was at 100 K.", "numerical_tests": "In tests on three to fourteen oxide cells each, other k-points, a higher cutoff or HSE06 moved the value at 300 K by under 2%. Twice the atoms moved Al₂O₃'s by 2%, and SiO₂'s by −1 ± 8%. VASP's force constants, with our own sum, agreed within 3% in two cells.", "at_300_k_w_per_m_k": 1.01, "its_standard_error_over_the_cells": 0.03, "by_cell_at_300_k_w_per_m_k": {"1": 1.02, "2": 0.993, "3": 0.884, "4": 1.1, "5": 1.1, "6": 0.96}, "thermal_diffusivity_at_300_k_mm2_per_s": 0.543, "by_temperature_w_per_m_k": {"100 K": 0.45, "150 K": 0.661, "200 K": 0.813, "250 K": 0.925, "300 K": 1.01, "400 K": 1.12, "500 K": 1.2, "600 K": 1.24}}, "minimum_thermal_conductivity": {"method": "Cahill and Pohl's formula, for comparison, with the speeds of sound from Voigt's averages of VASP's r²SCAN+rVV10 elastic constants. For those a learned potential proposed how the ions follow a strain.", "known_error": "For about 75 oxides and nitrides, the value at 300 K was a median 1.0 times the measured one, and 0.7 to 1.6 for eight in ten. Such cells' Young's moduli average about a fifth under the measured ones, so the speeds are probably a tenth low.", "longitudinal_and_transverse_speeds_km_per_s": [7.05, 4.16], "at_300_k_w_per_m_k": 1.2, "at_high_temperature_w_per_m_k": 1.5}, "thermodynamics": {"method": "Our harmonic sums over the same r²SCAN+rVV10 modes of our DFT code, at constant volume.", "known_error": "They weren't checked against measurements. They leave out anharmonicity, expansion, the glass transition and the configurational entropy.", "heat_capacity_j_per_g_k": {"100 K": 0.235, "150 K": 0.39, "200 K": 0.523, "250 K": 0.637, "300 K": 0.732, "400 K": 0.877, "500 K": 0.974, "600 K": 1.04}, "vibrational_entropy_at_300_k_j_per_k_and_mole_of_atoms": 13.0, "zero_point_energy_mev_per_atom": 104.0}, "vibrations": {"method": "Our sums over the same harmonic r²SCAN+rVV10 modes and Allen–Feldman diffusivities of our DFT code, with the cells pooled. A participation ratio is 1 where all atoms share a mode's energy equally.", "known_error": "They weren't checked against measurements. In four cells of various glasses, VASP's wavenumbers agreed within about 5 cm⁻¹ (root mean square). So small a cell describes the lowest band poorly, and overstates a localised mode's participation ratio.", "columns": ["per cent of the modes", "their mean diffusivity in mm²/s", "per cent of the conductivity at 300 K", "their mean participation ratio at Γ", "per cent of the infrared intensity at Γ, by the Born charges of every cell"], "by_wavenumber_per_cm": {"0 to 100": [3.7, 1.094, 12.5, 0.42, 0.1], "100 to 200": [11.0, 0.787, 25.9, 0.48, 0.6], "200 to 300": [12.7, 0.624, 21.9, 0.47, 1.7], "300 to 400": [13.2, 0.519, 17.1, 0.49, 4.5], "400 to 500": [11.3, 0.397, 9.8, 0.46, 8.0], "500 to 600": [6.9, 0.331, 4.1, 0.37, 4.9], "600 to 700": [6.4, 0.345, 3.3, 0.35, 5.0], "700 to 800": [7.8, 0.251, 2.3, 0.3, 8.1], "800 to 900": [6.8, 0.183, 1.2, 0.22, 14.6], "900 to 1000": [5.0, 0.137, 0.5, 0.11, 15.9], "1000 to 1100": [7.3, 0.189, 0.7, 0.17, 23.0], "1100 to 1200": [6.1, 0.259, 0.6, 0.16, 10.6], "1200 to 1300": [1.6, 0.204, 0.1, 0.07, 2.5], "1300 to 1400": [0.1, 0.026, 0.0, 0.02, 0.3], "1400 to 1500": [0.1, 0.034, 0.0, 0.02, 0.2]}}, "dielectric_response": {"method": "Perturbation theory in r²SCAN+rVV10 by our DFT code, on a shifted 2×2×2 mesh, with the ions' part from the harmonic modes at Γ. One soft mode can dominate that part in a cell, so these are medians over every cell.", "known_error": "These weren't themselves checked against measurements. In 356 oxide cells both constants were a median 2% above those of a method in VASP, whose static constant erred by about 25% against measured oxides. That one was 1.6 to 1.8 times too high for five of nine films with much La or Zr, and only 0.4 to 0.6 of the four highest measured constants, those of Nb₂O₅, SrTa₂O₆, LaLuO₃ and a bismuth borate.", "electronic_dielectric_constant": 2.64, "static_dielectric_constant": 5.54, "mean_born_charges_e": {"Al": 2.71, "N": -2.03, "O": -1.73, "Si": 3.16}}, "run_times": ["r²SCAN+rVV10 relaxation, perturbation theory with a field and Allen–Feldman sums in our DFT code, 6 runs (98 to 103 atoms): 377 to 500 s each on 16 vCPUs (AMD EPYC)."]}